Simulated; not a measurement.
{"formula": "La2Rh3Ir2B4", "space_group": "Fmmm", "property": "Bader charges", "method": {"name": "r²SCAN, with Bader's analysis of the density", "program": "our DFT code", "known_error": "In our tests on over 100 crystals, our DFT code's and VASP's mean charges of an element differed by 0.01 e in the median, and by about 0.3 e at most, in perchlorates, where our DFT code's match a calculation with all the electrons."}, "notes": ["Sites are numbered by element in the order of the structure's list, and are given only where an element's atoms differ by 0.05 e or more.", "A Bader charge is not an oxidation state: in a salt it's usually smaller, and in an alloy it also counts how the atoms share the space.", "Our own script averages the atoms' charges, and gives any maximum of the density on a bond between two like atoms of a non-metal or metalloid to those atoms.", "Electrons between the atoms, as in an electride, count as an atom's unless the density has a maximum there.", "The values leave out spin–orbit coupling."], "values": {"mean_charges_e": {"La": 1.56, "Rh": -0.4, "Ir": -0.82, "B": -0.07}, "charges_of_unlike_sites_e": {"Rh1": -0.57, "Rh2": -0.32}, "mean_basin_volumes_Å3": {"La": 19.5, "Rh": 16.5, "Ir": 18.1, "B": 8.4}}, "structure": {"cell": {"a": 5.522, "b": 10.118, "c": 11.323}, "sites": [["La", "8i", 0, 0, 0.3587], ["Rh", "4a", 0, 0, 0], ["Rh", "8e", 0.25, 0.25, 0], ["Ir", "8f", 0.25, 0.25, 0.25], ["B", "16m", 0, 0.1612, 0.1308]], "relaxed_in": "r²SCAN", "starting_structure": "a calculated one, made by putting other elements into a structure from the Materials Project or the Crystallography Open Database and relaxing it with the learned potential PET-OMat"}, "ground_state": {"method": "r²SCAN", "program": "our DFT code", "energy_above_hull_meV_per_atom": 2, "magnetic_order": "none"}, "run_times": {"this_property": ["Our DFT code, r²SCAN single point with Bader charges (11 atoms, 640 k-points): 16 s on 16 vCPUs (AMD EPYC)."]}}